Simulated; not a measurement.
{"formula": "Sr3Ru2Ge7", "space_group": "Cmmm", "property": "optical response and colour of a metal", "method": {"name": "r²SCAN", "program": "dft", "known_error": "In our tests on 21 metals, its reflectance near 633 nm missed the measured one by 4 percentage points in the median, but by 19 to 28 in copper, TiN and AuAl₂, and in an earlier test by 38 in VN."}, "notes": ["The spectrum is that of independent particles, without local fields or spin–orbit coupling. The free electrons' damping isn't calculated, but taken as 0.1 eV. The transitions between bands are smeared by 0.1 eV, and their lifetimes, which would smooth peaks and dips, are left out.", "A reflectance is a flat surface's at normal incidence, and the colour is that of its mirror reflection in daylight. They and ε are means over polarisations. The film is free-standing and has that mean ε, and the sunlight is AM1.5G. The sphere is far smaller than the wavelength, and a value for a range is a mean over photon energy.", "The lowest plasmon is taken as the first energy at which ε₁ rises through zero with an ε₂ under 2, or under 5 if that zero is sharp. The strongest peak of energy loss can lie far higher. Over 8 eV ε₁ often grazes zero, so the plasmon can be many eV wide, and another zero could have counted. Its energy hasn't been tested against measurement."], "values": {"unscreened_plasma_energy_of_free_electrons_eV": 3.61, "least_unscreened_plasma_energy_over_polarisations_eV": 2.2, "polarisation_of_plasmon_and_onset": "along a", "lowest_plasmon_eV": 14.8, "interband_onset_eV": null, "reflectance_percent": {"450 nm": 50, "550 nm": 47, "633 nm": 52, "650 nm": 54}, "permittivity_at_633_nm": {"ε1": -4.3, "ε2": 14}, "interband_ε2": {"0.5 eV": 62, "0.75 eV": 48, "1 eV": 35, "1.25 eV": 28, "1.5 eV": 23, "2 eV": 13, "3 eV": 11, "5 eV": 7.3}, "plasmonic_quality_−ε1/ε2_at_633_nm": 0.32, "colour_CIELAB": {"L*": 75, "a*": 3, "b*": -1, "C*": 3}, "sunlight_absorbed_by_an_opaque_piece_percent": 42, "daylight_through_a_10_nm_film_percent": 33, "width_of_hyperbolic_range_eV": 0.0, "absorption_of_a_small_sphere_in_water_um2_per_um3": {"400 to 700 nm": 19, "700 to 1350 nm": 6.4}, "mean_interband_ε2_from_800_to_2500_nm": 37}, "structure": {"cell": {"a": 4.343, "b": 26.228, "c": 4.544}, "sites": [["Sr", "2a", 0, 0, 0], ["Sr", "4j", 0, 0.3167, 0.5], ["Ru", "4i", 0, 0.1268, 0], ["Ge", "2c", 0.5, 0, 0.5], ["Ge", "4i", 0, 0.2201, 0], ["Ge", "4i", 0, 0.4142, 0], ["Ge", "4j", 0, 0.0871, 0.5]], "relaxed_in": "r²SCAN", "starting_structure": "a calculated one from the Alexandria database"}, "ground_state": {"method": "r²SCAN", "program": "dft", "energy_above_hull_meV_per_atom": 139, "magnetic_order": "none"}, "notes_on_the_results": {"notes": ["The free electrons' plasma energy is 3.61 eV (4.3 along a, 2.2 along b and 4.0 along c). The plasmon is given for light polarised along a, where the crystal conducts best. That polarisation's ε₁ first rises through zero at 2.01 eV, but with an ε₂ of 11 that is too damped to count as a plasmon. The lowest zero that is sharp, or has little loss, is the plasmon at 14.80 eV.", "For light polarised along a, the ε₂ of the transitions between bands is already over 1 at 0.3 eV, the lowest energy that is looked at, so no onset is given. A clear window, in which it stays under 1 just above the plasmon, is looked for only where the plasmon lies under 5 eV.", "At 633 nm, by axis, ε is −1.2 + 10i along a, −13 + 19i along b and 1.2 + 11i along c. Depending on the polarisation, it reflects 46% along a, 69% along b and 42% along c, a contrast of 26 points by the unrounded values.", "The absorption of a small sphere of it in water has no strong, clear peak between 0.5 and 5 eV, but rises to 67 μm² per μm³ by 5 eV. The sphere's plasmon needs ε₁ near −3.5 and a small ε₂.", "From 1.67 eV to 3.54 eV, ε₁ is negative for one polarisation and positive for another, and that is the widest of several such stretches. But to count as hyperbolic it has to be larger in size than ε₂ in both, and no such range is 0.05 eV wide. Within that stretch it comes nearest at 3.04 eV, where ε is −2.8 + 14i along a, −4.4 + 8.7i along b and 4.0 + 9.7i along c."]}, "run_times": {"this_property": ["r²SCAN single point with independent-particle optics (12 atoms, 240 k-points, 182 bands, k·p interpolation between the k-points): 3.6 min on 4 vCPUs (AMD EPYC)."]}}